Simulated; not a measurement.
{"formula": "Ta3Mo13", "space_group": "Amm2", "property": "optical response and colour of a metal", "method": {"name": "r²SCAN", "program": "dft", "known_error": "In our tests on 21 metals, its reflectance near 633 nm missed the measured one by 4 percentage points in the median, but by 19 to 28 in copper, TiN and AuAl₂, and in an earlier test by 38 in VN."}, "notes": ["The spectrum is that of independent particles, without local fields or spin–orbit coupling. The free electrons' damping isn't calculated, but taken as 0.1 eV. The transitions between bands are smeared by 0.1 eV, and their lifetimes, which would smooth peaks and dips, are left out.", "A reflectance is a flat surface's at normal incidence, and the colour is that of its mirror reflection in daylight. They and ε are means over polarisations. The film is free-standing and has that mean ε, and the sunlight is AM1.5G. The sphere is far smaller than the wavelength, and a value for a range is a mean over photon energy.", "The lowest plasmon is taken as the first energy at which ε₁ rises through zero with an ε₂ under 2, or under 5 if that zero is sharp. The strongest peak of energy loss can lie far higher. Over 8 eV ε₁ often grazes zero, so the plasmon can be many eV wide, and another zero could have counted. Its energy hasn't been tested against measurement."], "structure": {"cell": {"a": 8.983, "b": 6.353, "c": 8.983}, "sites": [["Ta", "2a", 0, 0, 0], ["Ta", "4c", 0.2506, 0, 0.2479], ["Mo", "2a", 0, 0, 0.4973], ["Mo", "2b", 0.5, 0, 0.4974], ["Mo", "2b", 0.5, 0, 0.9997], ["Mo", "4c", 0.2508, 0, 0.7492], ["Mo", "4d", 0, 0.2471, 0.7486], ["Mo", "4e", 0.5, 0.2471, 0.7486], ["Mo", "8f", 0.2528, 0.2486, 0.4986]], "relaxed_in": "r²SCAN", "starting_structure": "a calculated one from the Alexandria database"}, "values": {"unscreened_plasma_energy_of_free_electrons_eV": 7.17, "least_unscreened_plasma_energy_over_polarisations_eV": 7.05, "polarisation_of_plasmon_and_onset": "none, as they are those of the mean ε", "lowest_plasmon_eV": 11.04, "interband_onset_eV": null, "reflectance_percent": {"450 nm": 59, "550 nm": 58, "633 nm": 59, "650 nm": 60}, "permittivity_at_633_nm": {"ε1": -0.95, "ε2": 28}, "interband_ε2": {"0.5 eV": 38, "0.75 eV": 25, "1 eV": 31, "1.25 eV": 37, "1.5 eV": 35, "2 eV": 27, "3 eV": 22, "5 eV": 19}, "plasmonic_quality_−ε1/ε2_at_633_nm": 0.03, "colour_CIELAB": {"L*": 81, "a*": 0, "b*": -1, "C*": 1}, "sunlight_absorbed_by_an_opaque_piece_percent": 34, "daylight_through_a_10_nm_film_percent": 15, "width_of_hyperbolic_range_eV": 0.0, "absorption_of_a_small_sphere_in_water_um2_per_um3": {"400 to 700 nm": 9.9, "700 to 1350 nm": 3.9}, "mean_interband_ε2_from_800_to_2500_nm": 32}, "ground_state": {"method": "r²SCAN", "program": "dft", "energy_above_hull_meV_per_atom": 10, "magnetic_order": "none"}, "notes_on_the_results": {"notes": ["The free electrons' plasma energy is 7.17 eV (7.0 along a, 7.3 along b and 7.1 along c). The mean ε₁ first rises through zero at 2.02 eV, but with an ε₂ of 28 that is too damped to count as a plasmon. The lowest zero that is sharp, or has little loss, is the plasmon at 11.04 eV.", "Up to 8 eV, the mean ε₂ of the transitions between bands has a local peak of 38 at 1.3 eV. It is already over 1 at 0.3 eV, the lowest energy that is looked at, so no onset is given. A clear window, in which it stays under 1 just above the plasmon, is looked for only where the plasmon lies under 5 eV.", "At 633 nm, by axis, ε is −1.0 + 28i along a, −2.2 + 28i along b and 0.40 + 27i along c.", "The absorption of a small sphere of it in water has no strong, clear peak between 0.5 and 5 eV, but rises to 25 μm² per μm³ by 5 eV. The sphere's plasmon needs ε₁ near −3.5 and a small ε₂.", "From 3.96 eV to 4.24 eV, ε₁ is negative for one polarisation and positive for another, and that is the widest of several such stretches. But to count as hyperbolic it has to be larger in size than ε₂ in both, and no such range is 0.05 eV wide. Within that stretch it comes nearest at 4.09 eV, where ε is −0.25 + 23i along a, 0.62 + 22i along b and −0.67 + 22i along c."]}, "run_times": {"this_property": ["r²SCAN single point with independent-particle optics (16 atoms, 256 k-points, 272 bands, k·p interpolation between the k-points): 3.1 min on 16 vCPUs (AMD EPYC)."]}}